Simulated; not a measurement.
{"formula": "Ca8ZnIn2", "space_group": "Immm", "property": "relaxed structure and formation energy", "method": {"name": "r²SCAN", "program": "dft", "known_error": "On alloys and other crystals with few anions or none in our tests, it missed measured formation enthalpies by 0.05 eV per atom and volumes by 1.5% on average. Its competing phases and elements may have used any of our builds. Put on one zero, their energies agreed within 0.13 meV per atom in nine of ten, but about one magnetic run in fifty ended in another state."}, "notes": ["A learned potential took the relaxation's first steps, and DFT finished it. No distortion of lower symmetry was looked for, except any that an order of spins or orbitals brings, so the crystal may be unstable against one.", "The states at the Fermi level are averaged over about 0.1 eV.", "A label such as Ca1 counts that element's sites, in the structure's order.", "The formation energy is relative to fcc Ca, hcp Zn and tetragonal In."], "values": {"formation_energy_eV_per_atom": -0.241, "energy_above_hull_meV_per_atom": 87, "cohesive_energy_eV_per_atom": 2.33, "band_gap_eV": 0.0, "states_at_fermi_level_per_eV_per_atom": 0.44, "unenhanced_sommerfeld_coefficient_mJ_per_K2_per_mol_of_atoms": 1.04, "density_g_per_cm3": 2.85, "volume_Å3_per_atom": 32.58, "magnetic_order": "antiferromagnetic", "kind_of_order_is_decided_in_this_method": true, "net_moment_μB_per_formula_unit": 0.0, "dimensions_of_bonding": 3, "is_polar": false, "nearest_neighbours_Å": {"Ca–Ca": 3.2, "Ca–In": 3.34, "Ca–Zn": 3.37}, "neighbours": {"Ca1": "7 Ca (1 at 3.20, 2 at 3.50 and 4 at 3.57 Å) and 2 In at 3.34 Å", "Ca2": "2 Zn at 3.37 Å, 9 Ca at 3.50 to 4.01 Å and 2 In at 3.67 Å", "Ca3": "3 In (1 at 3.34 and 2 at 3.38 Å), 1 Zn at 3.43 Å and 8 Ca at 3.57 to 3.94 Å", "Zn": "8 Ca (4 at 3.37 and 4 at 3.43 Å) [cube]", "In": "10 Ca (4 at 3.34, 4 at 3.38 and 2 at 3.67 Å)"}, "lowest_mixture_of_other_formulas": [{"formula": "Ca8In3", "space_group": "P-1", "share_of_atoms": 0.667, "formation_energy_eV_per_atom": -0.423, "structure_is_from": "the Materials Project"}, {"formula": "Ca2Zn", "space_group": "I4/mmm", "share_of_atoms": 0.273, "formation_energy_eV_per_atom": -0.171, "structure_is_by_analogy": true}, {"formula": "Ca", "share_of_atoms": 0.061}], "energy_above_that_mixture_meV_per_atom": 87}, "structure": {"cell": {"a": 5.416, "b": 8.925, "c": 14.827}, "sites": [["Ca", "4g", 0, 0.3209, 0], ["Ca", "4i", 0, 0, 0.1351], ["Ca", "8l", 0, 0.2162, 0.3444], ["Zn", "2b", 0, 0.5, 0.5], ["In", "4j", 0.5, 0, 0.3024]], "relaxed_in": "r²SCAN", "before_relaxation": {"source": "a calculated one from the Alexandria database", "space_group": "Immm", "cell": {"a": 5.404, "b": 8.994, "c": 14.888}, "sites": [["Ca", "4g", 0, 0.3206, 0], ["Ca", "4i", 0, 0, 0.1356], ["Ca", "8l", 0, 0.2149, 0.3438], ["Zn", "2b", 0, 0.5, 0.5], ["In", "4j", 0.5, 0, 0.3016]]}}, "notes_on_the_results": {"notes": ["The hull is built from a list of measured and predicted phases of these elements, in the same method. Most of those were relaxed by a learned potential and then loosely by DFT, which in a few left the potential's cell as it was. Unlike the crystal, the competing phases and elements weren't searched for opposed orders of spins that no one atom holds, which could lower some of them.", "Another structure of this formula, one from Alexandria in space group C2/m, lies 76 meV per atom below the crystal. That structure has a formation energy of −0.318 eV per atom and 32.9 Å³ per atom, and is listed with 11 atoms in its primitive cell. On its own mesh of k-points, that structure's gap is zero in r²SCAN.", "Each spin is spread over several atoms or lies between them. The spin density's absolute value adds up to 1.56 μB per formula unit, and the moments within atomic spheres, without their signs, to 0.45. The state that counts as parallel spins has a net moment of 0.48 μB per formula unit, though part of that state's own spin density is opposed, so that its absolute value adds up to 1.09. DFT often gives a metal weak moments that the real one lacks, so this one's may not be real."]}, "run_times": {"relaxation_and_ground_state": ["The learned potential PET-MAD, first guess at the structure, which DFT may not use (11 atoms): 16 s on 4 vCPUs (Intel Xeon).", "r²SCAN single point, 8 runs (11 atoms): from 14 s (96 k-points, light settings) to 81 s (96 k-points, spin-polarised, light settings) on 4 vCPUs (Intel Xeon), summing to 7.8 min.", "r²SCAN single point, 4 runs (spin-polarised): from 17 s (11 atoms, 96 k-points, light settings) to 39 s (11 atoms, 240 k-points) on 16 vCPUs, summing to 1.9 min.", "r²SCAN relaxation, 2 runs (11 atoms, 120 k-points, spin-polarised, 6 steps): 30 to 61 s each on 16 vCPUs.", "r²SCAN single point, 18 runs (spin-polarised): from 34 s (11 atoms, 64 k-points, light settings) to 13 min (22 atoms, 120 k-points) on 4 vCPUs (Intel Xeon), summing to 56 min.", "r²SCAN single point, 2 runs (22 atoms, 324 k-points, spin-polarised): 2.8 to 2.9 min each on 16 vCPUs (Intel Xeon).", "r²SCAN single point with band energies (22 atoms, 120 k-points, bands at 90 k-points, spin-polarised): 3.1 min on 16 vCPUs (Intel Xeon).", "Together these used 7.5 vCPU-hours."]}}